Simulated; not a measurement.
{"formula": "SrIr3", "space_group": "R-3m", "property": "relaxed structure and formation energy", "method": {"name": "r²SCAN", "program": "our DFT code", "known_error": "On alloys and other crystals with few anions or none in our tests, it missed measured formation enthalpies by 0.05 eV per atom and volumes by 1.5% on average. Its competing phases and elements may have used any of our builds. Put on one zero, their energies agreed within 0.13 meV per atom in nine of ten, but about one magnetic run in fifty ended in another state."}, "notes": ["A learned potential took the relaxation's first steps, and DFT finished it. No distortion of lower symmetry was looked for, except any that an order of spins or orbitals brings, so the crystal may be unstable against one.", "The values with spin–orbit coupling rest on a further run, with no atom moved. All the others leave it out. In our tests on six compounds, our DFT code and VASP differed by 0.01 eV per atom on average in the coupling's effect on the formation energy.", "The hull is built from a list of measured and predicted phases of these elements, in the same method. Most of those were relaxed by a learned potential and then loosely by DFT, which in a few left the potential's cell as it was.", "In our tests the cohesive energies of 22 transition metals missed by 0.4 eV per atom on average, and a compound carries its elements' errors in proportion.", "The states at the Fermi level are averaged over about 0.1 eV.", "A label such as Sr1 counts that element's sites, in the structure's order.", "The formation energy is relative to fcc Sr (ferromagnetic in r²SCAN, unlike the real metal; the moments lower that metal by about 8 meV per Sr atom) and fcc Ir.", "Our list of phases has no other structure of this formula, so none was compared."], "structure": {"cell": {"a": 5.436, "c": 26.174}, "sites": [["Sr", "3a", 0, 0, 0], ["Sr", "6c", 0, 0, 0.1412], ["Ir", "3b", 0, 0, 0.5], ["Ir", "6c", 0, 0, 0.3298], ["Ir", "18h", 0.1613, 0.8387, 0.4126]], "relaxed_in": "r²SCAN", "before_relaxation": {"source": "a calculated one from the Alexandria database", "space_group": "R-3m", "cell": {"a": 5.467, "c": 26.345}, "sites": [["Sr", "3a", 0, 0, 0], ["Sr", "6c", 0, 0, 0.1411], ["Ir", "3b", 0, 0, 0.5], ["Ir", "6c", 0, 0, 0.3309], ["Ir", "18h", 0.1626, 0.8374, 0.4129]]}}, "values": {"formation_energy_eV_per_atom": -0.199, "energy_above_hull_meV_per_atom": 86, "cohesive_energy_eV_per_atom": 5.99, "band_gap_eV": 0.0, "states_at_fermi_level_per_eV_per_atom": 0.98, "unenhanced_sommerfeld_coefficient_mJ_per_K2_per_mol_of_atoms": 2.32, "density_g_per_cm3": 14.82, "volume_Å3_per_atom": 18.6, "magnetic_order": "none", "formation_energy_with_spin_orbit_eV_per_atom": -0.212, "band_gap_with_spin_orbit_eV": 0.0, "states_at_fermi_level_with_spin_orbit_per_eV_per_atom": 1.04, "dimensions_of_bonding": 3, "is_polar": false, "nearest_neighbours_Å": {"Ir–Ir": 2.56, "Sr–Ir": 3.14}, "neighbours": {"Sr1": "18 Ir (6 at 3.14 and 12 at 3.42 Å) and 2 Sr at 3.70 Å", "Sr2": "12 Ir (6 at 3.17, 3 at 3.21 and 3 at 3.37 Å) and 4 Sr (3 at 3.41 and 1 at 3.70 Å)", "Ir1": "6 Ir at 2.75 Å and 6 Sr at 3.21 Å [icosahedron]", "Ir2": "9 Ir (3 at 2.56, 3 at 2.65 and 3 at 3.14 Å) and 3 Sr at 3.14 Å", "Ir3": "7 Ir at 2.56 to 2.80 Å and 5 Sr (2 at 3.17, 1 at 3.37 and 2 at 3.42 Å) [icosahedron]"}, "lowest_mixture_of_other_formulas": [{"formula": "SrIr2", "space_group": "P4_132", "share_of_atoms": 0.75, "formation_energy_eV_per_atom": -0.379, "structure_is_from": "our own calculations"}, {"formula": "Ir", "share_of_atoms": 0.25}], "energy_above_that_mixture_meV_per_atom": 86}, "notes_on_the_results": {"notes": ["The relaxed crystal is itself among the listed phases, one from Alexandria.", "No lower state came from starting with parallel or opposed spins."]}, "run_times": {"relaxation_and_ground_state": ["The learned potential PET-MAD, first guess at the structure, which DFT may not use (12 atoms): 13 s on 4 vCPUs (AMD EPYC).", "Our DFT code, r²SCAN single point, 14 runs (12 atoms): from 11 s (196 k-points, light settings) to 52 s (196 k-points, spin-polarised, light settings) on 4 vCPUs (Intel Xeon), summing to 7.5 min.", "Our DFT code, r²SCAN single point, 4 runs (spin-polarised, light settings): from 19 s (24 atoms, 98 k-points) to 34 s (24 atoms, 100 k-points) on 16 vCPUs, summing to 1.9 min.", "Our DFT code, r²SCAN relaxation, 2 runs (12 atoms): 9 s (196 k-points, 8 steps) and 16 s (500 k-points, 4 steps) on 16 vCPUs.", "Our DFT code, r²SCAN single point with band energies (12 atoms, 196 k-points, bands at 98 k-points): 14 s on 16 vCPUs (Intel Xeon).", "Our DFT code, r²SCAN single point with density of states (12 atoms, 108 k-points, 864-point k-mesh for the density of states): 13 s on 16 vCPUs (AMD EPYC).", "Our DFT code, r²SCAN+SOC single point with density of states (12 atoms, 108 k-points, 864-point k-mesh for the density of states): 25 s on 16 vCPUs (AMD EPYC).", "Together these used 82 vCPU-minutes."]}}